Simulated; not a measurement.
{"formula": "La3Rh3Bi4", "space_group": "I-43d", "property": "Bader charges", "method": {"name": "r²SCAN+rVV10, with Bader's analysis of the density", "program": "our DFT code", "known_error": "In our tests on over 100 crystals, our DFT code's and VASP's mean charges of an element differed by 0.01 e in the median, and by about 0.3 e at most, in perchlorates, where our DFT code's match a calculation with all the electrons."}, "notes": ["A Bader charge is not an oxidation state: in a salt it's usually smaller, and in an alloy it also counts how the atoms share the space.", "Our own script averages the atoms' charges, and gives any maximum of the density on a bond between two like atoms of a non-metal or metalloid to those atoms.", "Electrons between the atoms, as in an electride, count as an atom's unless the density has a maximum there.", "The values leave out spin–orbit coupling."], "structure": {"cell": {"a": 10.079}, "sites": [["La", "12a", 0.375, 0, 0.25], ["Rh", "12b", 0.875, 0, 0.25], ["Bi", "16c", 0.0791, 0.0791, 0.0791]], "relaxed_in": "r²SCAN+rVV10", "starting_structure": "a calculated one from the Alexandria database"}, "values": {"mean_charges_e": {"La": 1.48, "Rh": -0.96, "Bi": -0.39}, "mean_basin_volumes_Å3": {"La": 22.3, "Rh": 22.4, "Bi": 30.4}}, "ground_state": {"method": "r²SCAN+rVV10", "program": "our DFT code", "energy_above_hull_meV_per_atom": 22, "magnetic_order": "none"}, "run_times": {"this_property": ["Our DFT code, r²SCAN+rVV10 single point with Bader charges (20 atoms, 6×6×6 k-mesh): 14 s on 16 vCPUs (AMD EPYC)."]}}